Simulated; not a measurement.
{"reaction": "V(NtBu)(OiPr)3 → V(NtBu)(OiPr)2 + OiPr", "what": "Loss of OiPr from (tert-butylimido)triisopropoxovanadium as a radical, in the gas", "ligands": {"NtBu": "tert-butylimido", "OiPr": "isopropoxo"}, "about": "Each species is calculated as one uncharged molecule in vacuum, in its lowest form found, whatever its form in a real solid, liquid or vapour. Molecules are chosen to fill series, and some have never been made.", "series": ["Loss of OiPr from M(NtBu)(OiPr)3 as a radical, in the gas", "Loss of X from V(NtBu)X3 as a radical, in the gas"], "method": {"program": "The DFT code, in Gaussian basis sets, with all electrons and scalar relativity (X2C).", "structures": "Shapes, conformers and spins were searched with the learned potential OrbMol-v2. The lowest few of each spin were then relaxed in PBE0-D3(BJ), which also gave the harmonic vibrations. That used x2c-TZVPPall on C and H, and the energies' basis on other atoms.", "energies": "Single points on those structures, each with a search for lower electronic states, in x2c-TZVPPall (quadruple zeta from K on) with added diffuse functions, and with no counterpoise correction. Open shells are unrestricted, and so is a singlet where that lowers it. Each species has the spin that is lowest in ωB97M-V, which is the main method. ωB97M(2) is a double hybrid. Its second-order term can fail badly for a partly filled d shell, above all in the first row.", "thermal_terms": "An ideal gas at 1 bar, of rigid rotors with PBE0-D3(BJ)'s unscaled harmonic vibrations. The entropy of modes under about 100 cm⁻¹ is damped by Grimme's formula. Only one conformer counts, so entropies and free energies of floppy molecules are rough. All the methods share these terms, and the spin–orbit shift.", "charges_and_bond_orders": "Intrinsic charges and spin populations come from the DFT code's own form of intrinsic atomic orbitals, and bond orders are Wiberg–Mayer indices in similar orbitals.", "spin_orbit_coupling": "Only degenerate radicals' first-order lowering is counted, from their PBE0 orbitals, or for a free atom from the DFT code's built-in PBE atom."}, "check_against_measurements": "This reaction counts as unchecked, as the check had too few cases like it. On 30 measured transition metals' bond enthalpies (nearly all to F, Cl or methyl, and none of them to Zr or Hf), ωB97M-V is off by a mean of 18 kJ/mol (4.8%), and passes the marks that were set beforehand.", "check_of_the_search": "Of 139 random reactions that were searched again, with 2.5 times the effort and other random starts, 0 of 263 species and 2 of 32 saddles came out over 4 kJ/mol lower. The largest fall in a barrier was 41 kJ/mol (13%). The reaction enthalpies moved by a mean of 0.1 kJ/mol (0.04%). That leaves out 1 whose repeat hadn't ended.", "products_less_reactants": {"enthalpy_at_298_K_kJ_per_mol": {"ωB97M-V": 338.8, "PBE0-D3(BJ)": 340.7, "r²SCAN-D4": 370.5, "ωB97M(2)": 392.1}, "agreement": "The 4 values agree on its sign. They span 53 kJ/mol, or 16% of ωB97M-V's.", "its_parts_kJ_per_mol": {"ωB97M-V electronic energy": 350.1, "spin–orbit shift": 0.0, "PBE0-D3(BJ) zero-point energy": -12.4, "heating to 298 K": 1.0}, "PBE0-D3(BJ)_entropy_at_298_K_J_per_mol_K": 212, "ωB97M-V_Gibbs_energy_at_1_bar_kJ_per_mol": {"298 K": 275, "500 K": 230, "700 K": 185}, "D3(BJ)_dispersion's_part_of_PBE0's_value_kJ_per_mol": 21.5}, "the_broken_bond_in_PBE0-D3(BJ)": {"ligand": "OiPr", "distances_Å": {"V–O": 1.766}, "bond_order": 0.91, "relaxed_force_constant_N_per_m": 376, "ligand's_intrinsic_charge_e": -0.36, "ligand's_Bader_charge_e": -0.53, "electronic_energy_to_part_the_unrelaxed_fragments_kJ_per_mol": 395, "their_relaxation_afterwards_kJ_per_mol": {"the rest": -38, "the ligand": -5}}, "ceilings_on_the_rate": {"method": "A rough ceiling, as no path was searched: the equilibrium constant, times the rate at which the two products would rejoin if every collision of hard spheres 5 Å across did so, and at most kT/h. A barrier to rejoining, a change of spin or the need to line up makes the real rate lower, perhaps by powers of ten. It's the forward rate alone, in the high-pressure limit, so a small molecule at a reactor's pressure can be far slower, and a surface far faster. The rates aren't checked against measurements, and an error of 10 kJ/mol changes one 8-fold at 300 °C. The methods share their entropies, whose error can be tenfold too, and isn't in the spread.", "200 °C": {"log10_of_the_rate_per_s": {"ωB97M-V": -16.3, "PBE0-D3(BJ)": -16.6, "r²SCAN-D4": -19.8, "ωB97M(2)": -22.2}, "spread_across_methods_in_powers_of_ten": 5.9, "in_ωB97M-V": {"set_by": "the products' parting", "ΔH_kJ_per_mol": 337, "log10_of_the_prefactor_of_exp(−ΔH/RT)_per_s": 20.9}}, "300 °C": {"log10_of_the_rate_per_s": {"ωB97M-V": -9.8, "PBE0-D3(BJ)": -10.0, "r²SCAN-D4": -12.7, "ωB97M(2)": -14.6}, "spread_across_methods_in_powers_of_ten": 4.9, "in_ωB97M-V": {"set_by": "the products' parting", "ΔH_kJ_per_mol": 336, "log10_of_the_prefactor_of_exp(−ΔH/RT)_per_s": 20.9}}, "400 °C": {"log10_of_the_rate_per_s": {"ωB97M-V": -5.2, "PBE0-D3(BJ)": -5.3, "r²SCAN-D4": -7.6, "ωB97M(2)": -9.3}, "spread_across_methods_in_powers_of_ten": 4.1, "in_ωB97M-V": {"set_by": "the products' parting", "ΔH_kJ_per_mol": 335, "log10_of_the_prefactor_of_exp(−ΔH/RT)_per_s": 20.8}}}, "species": [{"species": "V(NtBu)(OiPr)3", "name": "(tert-butylimido)triisopropoxovanadium", "formula": "C13H30NO3V", "spin": "singlet", "starts_relaxed": {"by the learned potential": 52, "by DFT, until clearly higher": 2}, "in_PBE0-D3(BJ)": {"bonds_to_the_centre": [{"ligand": "NtBu", "count": 1, "distances_Å": {"V–N": 1.615}, "bond_order": 2.07, "relaxed_force_constant_N_per_m": 753, "ligand's_intrinsic_charge_e": -0.31}, {"ligand": "OiPr", "count": 3, "distances_Å": {"V–O": 1.766}, "bond_order": 0.91, "relaxed_force_constant_N_per_m": 376, "ligand's_intrinsic_charge_e": -0.36}], "angles_degrees": {"N–V–O": [109], "O–V–O": [110]}, "centre's_charge_e": {"intrinsic": 1.38, "Bader": 2.19}, "dipole_moment_D": 3.12, "highest_filled_level_eV": -7.32, "orbital_gap_eV": 6.42, "zero_point_energy_kJ_per_mol": 1108.7, "entropy_at_298_K_J_per_mol_K": 684, "strongest_harmonic_infrared_bands_[cm⁻¹,km/mol]": [[675, 324], [1031, 667], [1161, 576], [1331, 208], [3129, 217]], "atoms_Å": "V 0.000 0.000 0.000; C -2.085 -1.033 -3.035; C -2.094 -1.536 -1.592; C -3.467 -1.298 -0.963; C -1.751 -3.025 -1.554; N -1.111 -0.814 -0.843; H -2.844 -1.554 -3.622; H -1.111 -1.207 -3.495; H -2.296 0.037 -3.067; H -3.724 -0.239 -0.994; H -3.472 -1.625 0.078; H -4.233 -1.857 -1.505; H -2.477 -3.595 -2.138; H -1.766 -3.395 -0.528; H -0.758 -3.199 -1.970; C -2.219 2.686 2.179; C -2.108 1.831 0.933; C -2.426 2.609 -0.329; O -0.800 1.316 0.863; H -3.234 3.073 2.291; H -1.529 3.530 2.118; H -1.969 2.102 3.065; H -2.808 0.989 1.017; H -1.735 3.448 -0.437; H -2.326 1.968 -1.206; H -3.445 3.000 -0.298; C 2.004 -0.818 -2.843; C 1.446 0.550 -2.505; C 2.390 1.669 -2.899; O 1.203 0.643 -1.122; H 2.948 -0.979 -2.318; H 1.305 -1.599 -2.538; H 2.182 -0.911 -3.917; H 0.494 0.687 -3.033; H 2.574 1.656 -3.975; H 3.344 1.555 -2.381; H 1.966 2.637 -2.629; C -0.673 -2.576 2.380; C 0.576 -2.448 1.529; C 1.819 -2.911 2.261; O 0.762 -1.107 1.145; H -1.547 -2.226 1.827; H -0.840 -3.614 2.673; H -0.574 -1.970 3.283; H 0.451 -3.054 0.622; H 1.731 -3.962 2.543; H 2.699 -2.793 1.628; H 1.965 -2.318 3.166"}}, {"species": "V(NtBu)(OiPr)2", "name": "(tert-butylimido)diisopropoxovanadium", "formula": "C10H23NO2V", "spin": "doublet", "⟨S²⟩_in_ωB97M-V": 0.774, "starts_relaxed": {"by the learned potential": 60, "by DFT, until clearly higher": 2}, "in_PBE0-D3(BJ)": {"bonds_to_the_centre": [{"ligand": "NtBu", "count": 1, "distances_Å": {"V–N": 1.634}, "bond_order": 2.01, "relaxed_force_constant_N_per_m": 690, "ligand's_intrinsic_charge_e": -0.42}, {"ligand": "OiPr", "count": 2, "distances_Å": {"V–O": 1.77}, "bond_order": 0.9, "relaxed_force_constant_N_per_m": 377, "ligand's_intrinsic_charge_e": -0.4}], "angles_degrees": {"N–V–O": [118], "O–V–O": [124]}, "centre's_charge_e": {"intrinsic": 1.23, "Bader": 1.88}, "centre's_intrinsic_spin_population": 1.25, "dipole_moment_D": 1.06, "highest_filled_level_eV": -6.33, "orbital_gap_eV": 5.04, "zero_point_energy_kJ_per_mol": 848.4, "entropy_at_298_K_J_per_mol_K": 596, "strongest_harmonic_infrared_bands_[cm⁻¹,km/mol]": [[1036, 255], [1176, 530], [1192, 199], [1320, 189], [3133, 197]], "atoms_Å": "V 0.000 0.000 0.000; C 3.066 -1.585 -1.718; C 1.574 -1.899 -1.821; C 1.315 -3.342 -1.388; C 1.092 -1.690 -3.256; N 0.845 -1.014 -0.964; H 3.646 -2.255 -2.357; H 3.409 -1.704 -0.689; H 3.261 -0.557 -2.029; H 1.871 -4.039 -2.019; H 0.253 -3.578 -1.464; H 1.626 -3.489 -0.352; H 0.025 -1.900 -3.334; H 1.629 -2.352 -3.940; H 1.262 -0.658 -3.567; C -2.896 -2.009 -0.715; C -2.451 -1.645 0.687; C -1.820 -2.819 1.410; O -1.547 -0.569 0.644; H -2.037 -2.342 -1.302; H -3.339 -1.145 -1.213; H -3.636 -2.811 -0.691; H -3.324 -1.303 1.259; H -2.530 -3.643 1.504; H -1.499 -2.524 2.410; H -0.948 -3.171 0.856; C 3.033 1.890 0.662; C 1.762 2.466 0.070; C 1.889 2.724 -1.419; O 0.682 1.602 0.319; H 3.870 2.577 0.527; H 3.275 0.944 0.171; H 2.907 1.703 1.729; H 1.533 3.413 0.576; H 2.694 3.433 -1.622; H 2.106 1.789 -1.939; H 0.959 3.133 -1.817"}}, {"species": "OiPr", "name": "isopropoxyl radical", "formula": "C3H7O", "smiles": "CC(C)[O]", "spin": "doublet", "⟨S²⟩_in_ωB97M-V": 0.754}], "run_times": ["search over shapes, conformers and spins, with the learned potential OrbMol-v2, 3 runs (11 to 48 atoms): 14 to 602 s each on 4 vCPUs (AMD EPYC, Intel Xeon).", "PBE0-D3(BJ) relaxations and vibrations, in the DFT code (48 atoms): 787 s on 32 vCPUs (AMD EPYC).", "single points in four functionals, with PBE0's charges and bond orders, in the DFT code (48 atoms): 341 s on 32 vCPUs (AMD EPYC).", "PBE0-D3(BJ) relaxations and vibrations, in the DFT code (37 atoms): 2,153 s on 16 vCPUs (Intel Xeon).", "single points in four functionals, with PBE0's charges and bond orders, in the DFT code (37 atoms): 478 s on 16 vCPUs (AMD EPYC).", "PBE0-D3(BJ) relaxations and vibrations, in the DFT code (11 atoms): 35 s on 4 vCPUs (AMD EPYC).", "single points in four functionals, with PBE0's charges and bond orders, in the DFT code (11 atoms): 49 s on 4 vCPUs (AMD EPYC).", "PBE0-D3(BJ) single points of the two unrelaxed fragments, in the DFT code (37 atoms): 35 s on 16 vCPUs (AMD EPYC)."]}